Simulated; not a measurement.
{"formula": "MgNi2O3", "space_group": "P-3m1", "property": "magnetic ground state among collinear orders", "method": {"name": "r²SCAN+U (U = 2.4 eV on Ni)", "program": "dft", "known_error": "On oxides and halides with a U in our tests, it told rightly whether a magnet has a net moment or is an antiferromagnet in 158 of 184, missed measured ordered moments by 0.3 μB on average, and gave an order to 10 of 11 that really have none. Its competing phases and elements may have used one too. Put on one zero, their energies agreed within 0.13 meV per atom in nine of ten, but about one magnetic run in fifty ended in another state."}, "notes": ["The moments are spins alone, and a site's is that within a sphere whose radius is about 0.4 of its atom's shortest bond.", "A label such as O2 counts that element's sites, in the structure's order.", "In our tests on oxides of divalent Mn or Ni, the gap in r²SCAN with a U was mostly too narrow, by up to 1.8 eV."], "caution": "Some of these results are doubtful; see the notes after them.", "structure": {"cell": {"a": 2.971, "c": 7.21}, "sites": [["Mg", "1a", 0, 0, 0], ["Ni", "2d", "1/3", "2/3", 0.3329], ["O", "1b", 0, 0, 0.5], ["O", "2d", "1/3", "2/3", 0.8353]], "relaxed_in": "r²SCAN+U (U = 2.4 eV on Ni)", "starting_structure": "a calculated one from the Open Quantum Materials Database"}, "values": {"magnetic_order": "antiferromagnetic", "kind_of_order_is_decided_in_this_method": true, "net_moment_μB_per_formula_unit": 0.0, "site_moments_μB": {"Ni": [1.68, -1.68], "O2": [0.12, -0.12]}, "list_of_orders": [{"order": "the ground state's order (spins opposed in 1/3 of the Ni–Ni pairs at 2.97 Å, all at 4.20 Å and all at 5.10 Å)", "energy_meV_per_magnetic_atom": -56}, {"order": "spins opposed in 1/3 of the Ni–Ni pairs at 2.97 Å, all at 4.20 Å and none at 5.10 Å", "energy_meV_per_magnetic_atom": -55}, {"order": "spins opposed in 5/9 of the Ni–Ni pairs at 2.97 Å, all at 4.20 Å and 1/3 at 5.10 Å", "energy_meV_per_magnetic_atom": -51}, {"order": "spins opposed in 5/9 of the Ni–Ni pairs at 2.97 Å, all at 4.20 Å and 2/3 at 5.10 Å", "energy_meV_per_magnetic_atom": -50}, {"order": "parallel spins", "energy_meV_per_magnetic_atom": 0}]}, "ground_state": {"method": "r²SCAN+U", "program": "dft", "energy_above_hull_meV_per_atom": 11}, "notes_on_the_results": {"notes": ["By their coarse meshes of k-points, the list's energies can be several meV off.", "Another structure of this formula, one from OQMD in space group Immm, lies 8 meV per atom below the crystal.", "Spins are opposed in 1/3 of the Ni–Ni pairs at 2.97 Å and in all at 4.19 Å. The spins form alternating (001) layers, 2.4 to 4.8 Å apart. The pairs that O bridges at over 140° are Ni–O–Ni at 4.19 Å (180°), all opposed.", "This is the lowest state found from ten collinear starts. The list's distances and energies, per Ni, are from rougher runs with fewer k-points, on the structure relaxed from parallel spins. With the two compared states relaxed and with the full k-points, this state lies 57 meV per Ni below parallel spins. The list leaves out further states, from −9.6 up."]}}